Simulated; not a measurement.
{"formula": "CoPuBr6", "space_group": "C2/m", "property": "refractive index and optical absorption", "method": {"name": "r²SCAN+U+rVV10 by independent particles, moved to HSE06's gap, without excitons, local fields, phonons or spin–orbit coupling", "program": "dft", "known_error": "We have no test on magnets, and in our tests on 54 other crystals with direct gaps over 1.2 eV, it missed the refractive index measured below the gap by 3% on average."}, "notes": ["Spin–orbit coupling, which is left out, splits a partly filled f shell, and may change the gap and this spectrum markedly.", "The onsets share the error of HSE06's gap. We have no test on such magnets, and in our tests on four magnetic dioxides of actinides HSE06 missed the measured gap by 0.3 eV on average.", "The remaining notes are on the crystal's structure and ground state.", "A partly filled 5f shell has several states in r²SCAN, and a calculation can end in one that is up to 0.1 eV per atom above the lowest, with another gap and another ranking of the magnetic orders.", "r²SCAN puts the filled 5f levels of plutonium too high and the empty ones too low, so the real gap may be much wider than r²SCAN's, as it was by 1.5 to 2 eV in our tests of three dioxides.", "r²SCAN+U+rVV10 can choose the wrong magnetic order, or give one to a crystal that really has none."], "caution": "Some of these results are doubtful; see the notes after them.", "values": {"refractive_index_at_long_wavelengths": 2.04, "electronic_permittivity": 4.15, "refractive_index_at_589_nm": 2.27, "refractive_index_at_589_nm_by_polarisation": {"along b": 2.1, "along a": 2.11, "along c": 2.56}, "birefringence_at_long_wavelengths": 0.183, "birefringence_at_589_nm": 0.462, "abbe_number": null, "onset_of_direct_absorption_at_1_per_μm_eV": 2.11, "onset_above_band_gap_eV": 0.1, "onset_of_direct_absorption_at_10_per_μm_eV": 2.56, "direct_absorption_at_589_nm_per_μm": 0.81, "efficiency_of_an_ideal_solar_cell_0.5_μm_thick_by_direct_absorption_percent": 17.0}, "structure": {"cell": {"a": 6.585, "b": 11.451, "c": 6.664, "beta": 90.04}, "sites": [["Co", "2a", 0, 0, 0], ["Pu", "2c", 0, 0, 0.5], ["Br", "4i", 0.3195, 0, 0.2337], ["Br", "8j", 0.1567, 0.1596, 0.7691]], "relaxed_in": "r²SCAN+U+rVV10 (U = 2.3 eV on Co)", "starting_structure": "a calculated one from the Alexandria database"}, "ground_state": {"method": "r²SCAN+U+rVV10", "program": "dft", "energy_above_hull_meV_per_atom": 37, "magnetic_order": "antiferromagnetic", "kind_of_order_is_decided_in_this_method": false}, "notes_on_the_results": {"notes": ["Every transition is moved up by 1.10 eV, which makes the least direct gap 2.07 eV, as in HSE06. The band gap in HSE06 is 2.01 eV, and without phonons nothing is absorbed between the two.", "The transition across r²SCAN+U+rVV10's least direct gap is forbidden or nearly so: its Kane energy 2|p|²/m is under 0.01 eV. No transition at that point up to 3.0 eV higher has a mean Kane energy of 1 eV.", "Some polarisation reaches 1 per μm at 2.09 eV, and at 2.50 eV all of them do, a spread of 0.40 eV. The first polarisation lies along c and the last at 45° from a, 45° apart. In between, the strongest absorption falls back to 0.38 per μm, at 2.42 eV.", "Up to 9 eV, the mean ε₂, smoothed by 0.1 eV, has 5 peaks, of which the lowest in energy and the most prominent are 1.6 at 2.6 eV, 2.6 at 4.6 eV, 5.2 at 5.9 eV and 2.7 at 7.4 eV.", "Light of 589 nm lies above the direct gap, so the index there is the real part of a complex one, which we haven't tested and which can change fast with the wavelength. The mean index rises by 0.4210 from 656 to 486 nm, for an Abbe number of 3.0, which doesn't count, since the crystal absorbs at or near those wavelengths.", "Sunlight (AM1.5G) offers 14.5 mA/cm² above the band gap of 2.01 eV, of which a film 500 nm thick on a mirror, with no reflection at its front, absorbs 10.9 by direct transitions. With only the radiative loss of a perfect absorber with that gap, a film's efficiency would be 17.0%. That is as uncertain as the absorption near the edge.", "The shift exceeds the gap that it corrects, so the strength of the absorption near the edge is uncertain. Where that absorption is strong, the index is uncertain too, even at long wavelengths. In a magnet one shift for all transitions is crude, and those within an ion's own shell, which colour many such crystals, are missing. Local fields would lower the index and the absorption most for light polarised perpendicular to its chains. With Pu, spin–orbit coupling could lower the edge by anything from almost nothing to about 1.2 eV, and no value from this spectrum is corrected for that. If p, d or f levels of Pu form a band edge, spin–orbit coupling mixes them, which can brighten a weak or forbidden transition, though not one that parity forbids, and can shrink the spread between polarisations. r²SCAN+U+rVV10 misplaces the f levels of Pu, so the transitions from or to them are unreliable.", "The remaining notes are on the crystal's structure and ground state.", "The crystal's structure is within 0.1 Å of space group P-31m.", "The ground state's moments on plutonium are the spins alone, without the orbital moments that spin–orbit coupling brings. The real moments on plutonium, and their order, may be quite different, or they may vanish.", "The magnetic order is undecided, since the lowest states are too close to rank with confidence.", "The gap depends on the order: in r²SCAN+U+rVV10 and on the same k-points, another state, with a net moment of 7.0 μB per formula unit, has a gap that is 0.06 eV narrower."]}, "run_times": {"this_property": ["HSE06 single point with band energies, 2 runs (16 atoms, 18 k-points, bands at 7 k-points, spin-polarised): 9.2 to 13 min each on 32 vCPUs (Intel Xeon).", "PBEsol+U single point, 2 runs (16 atoms, 6 k-points, spin-polarised): 21 s to 1.9 min each on 4 vCPUs (Intel Xeon).", "PBEsol+U search for the lowest filling of the orbitals (16 atoms, 6 k-points, spin-polarised, light settings): 3.2 min on 4 vCPUs (Intel Xeon).", "r²SCAN+U+rVV10 single point with independent-particle optics, 2 runs (16 atoms, 72 k-points, spin-polarised): 78 s (1 k-point for the optics, 60 empty bands) and 33 min (122 empty bands, k·p interpolation between the k-points) on 16 vCPUs (Intel Xeon).", "Together these used 21 vCPU-hours."]}}